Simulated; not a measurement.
{"formula": "(C4H4N2)(C6H2O2F4)", "space_group": "P-1", "property": "spin–orbit splittings at the band edges", "method": {"name": "r²SCAN with spin–orbit coupling", "program": "dft", "known_error": "In our tests on 11 semiconductors with no atom heavier than tellurium, r²SCAN's split-off energies were typically 5% under the measured ones (in Carrier and Wei, arXiv:cond-mat/0403409), while its gaps are usually too narrow, and its spin splittings have had only one test against measurement (Sakano et al., arXiv:1205.3005)."}, "notes": ["The bands, and so the gap, were made self-consistent with spin–orbit coupling, with no atom moved.", "The crystal has an inversion, which with time reversal keeps every level twofold, so no band's spins are split.", "Coordinates of k are in the reciprocal axes of the conventional cell."], "caution": "The crystal's structure or ground state is in some doubt; see the notes after the results.", "structure": {"cell": {"a": 3.506, "b": 7.533, "c": 9.324, "alpha": 87.4, "beta": 85.11, "gamma": 77.41}, "sites": [["C", "2i", 0.025, 0.3402, 0.4325], ["C", "2i", 0.1061, 0.6428, 0.4236], ["C", "2i", 0.1381, 0.4822, 0.3505], ["C", "2i", 0.3252, 0.1606, 0.943], ["C", "2i", 0.4003, 0.0024, 0.8649], ["H", "2i", 0.1835, 0.2908, 0.8971], ["H", "2i", 0.3174, 0.3475, 0.1716], ["H", "2i", 0.3209, 0.0041, 0.7552], ["O", "2i", 0.2736, 0.4738, 0.2116], ["N", "2i", 0.4253, 0.1572, 0.0782], ["F", "2i", 0.0368, 0.1816, 0.3696], ["F", "2i", 0.213, 0.7857, 0.3526]], "relaxed_in": "r²SCAN+rVV10", "starting_structure": "a measured one from the Crystallography Open Database"}, "values": {"r²SCAN_gap_without_the_coupling_eV": 1.82, "r²SCAN_gap_with_the_coupling_eV": 1.82, "valence_top_at": "Γ", "conduction_bottom_at": "near k = (0.5, 0.42, 0)", "valence_spin_splitting_meV": 0, "valence_spin_splitting_coefficient_α_eV_Å": 0, "conduction_spin_splitting_meV": 0, "conduction_spin_splitting_coefficient_α_eV_Å": 0}, "ground_state": {"method": "r²SCAN+rVV10", "program": "dft", "energy_above_hull_meV_per_atom": 352, "magnetic_order": "none"}, "notes_on_the_results": {"notes": ["Without the coupling, neither edge is a threefold level that lies clear of the other bands, so no split-off energy is given.", "The remaining notes are on the crystal's structure and ground state.", "Its volume ends 8% smaller than in the measured structure from which it began. The calculation leaves out thermal and zero-point expansion.", "In our tests on crystals of molecules, so narrow a gap in r²SCAN+rVV10 was typically 25 to 40% narrower than HSE06's, which may itself be too narrow."]}, "run_times": {"this_property": ["r²SCAN single point (24 atoms, 48 k-points): 10 s on 4 vCPUs (Intel Xeon).", "r²SCAN single point (24 atoms, 176 k-points): 7 s on 16 vCPUs (AMD EPYC).", "r²SCAN single point with band energies, 2 runs (24 atoms, 48 k-points): 7 s (bands at 153 k-points) and 7 s (bands at 61 k-points) on 16 vCPUs (AMD EPYC).", "r²SCAN+SOC single point with band energies (24 atoms, 48 k-points, with a search for the band edges over many further k-points): 23 s on 16 vCPUs (Intel Xeon).", "Together these used 12 vCPU-minutes."]}}